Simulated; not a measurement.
{"formula": "PuS", "space_group": "R-3m", "property": "surface energy and work function", "of": {"face": "(1 0 -1 1)", "termination": "half a plane of S, with Pu at 1.60 Å beneath it as cut"}, "method": {"name": "r²SCAN on a slab", "program": "dft", "known_error": "In our r²SCAN tests on four faces of Fe and Ni, work functions were 0.25 to 1.0 eV too low, and Fe's mean surface energy matched measurement; other magnets' are untested."}, "notes": ["The slab was started in the crystal's magnetic order, and no other was tried at the face.", "Its f electrons can settle in other orbitals than the crystal's, which isn't checked directly. In our tests that moved a metal's surface energy by about 0.1 J/m², and made an oxide's far too high.", "The surface stress is rough: in our test on one face of a metal, it went from 0.8 to 1.9 N/m with the mesh and the thickness.", "The moments are sizes, for each element's outermost atoms, however deep those lie. Each is within a sphere whose radius is about 0.4 of its atom's shortest bond, so a change in that bond at the face changes the value by that alone.", "The cut leaves half of one plane on each side, and a face that ends in a whole plane can have very different values.", "The cut breaks 21.6 Pu–S (2.81 Å) bonds per nm², for the two new faces together.", "The slab is bare and stoichiometric. A learned potential (PET-OMat) chose its cut and starting positions, from which r²SCAN relaxed it. A reconstruction may have been missed, and no other thickness was tried.", "The values leave out spin–orbit coupling.", "The remaining notes are on the crystal's structure and ground state.", "A partly filled 5f shell has several states in r²SCAN, and a calculation can end in one that is up to 0.1 eV per atom above the lowest, with another gap and another ranking of the magnetic orders. In our tests, r²SCAN's volumes for metals with moments on plutonium ran from 6% too small to 10% too large. An order of the 5f electrons can distort a crystal far more here than it really does: in our tests it strained a cubic one by 3.5%.", "The ground state's moments on plutonium are the spins alone, without the orbital moments that spin–orbit coupling brings. The real moments on plutonium, and their order, may be quite different, and in many such metals they vanish.", "DFT can miss strong correlation in the 5f bands of plutonium, so the real states at the Fermi level may be quite different.", "r²SCAN can give a metal moments that are too large, or that the real one lacks, and can choose the wrong order."], "structure": {"cell": {"a": 3.88, "c": 10.205}, "sites": [["Pu", "3a", 0, 0, 0], ["S", "3b", 0, 0, 0.5]], "relaxed_in": "r²SCAN", "starting_structure": "a measured one from the Crystallography Open Database", "slab": {"atoms": 32, "thickness_A": 12.8, "surface_cell": {"a": 7.16, "b": 7.76, "gamma": 90.0}}}, "values": {"surface_energy_J_per_m2": 1.44, "work_function_eV": 4.35, "tensile_surface_stress_averaged_over_directions_N_per_m": 0.1, "outer_atoms_move_out_from_slab_middle_A": {"S": -0.07}, "moment_within_spheres_of_topmost_atoms_μB": {"Pu": 4.9}, "their_moment_within_spheres_in_the_crystal_μB": {"Pu": 4.88}}, "ground_state": {"method": "r²SCAN", "program": "dft", "energy_above_hull_meV_per_atom": 0, "magnetic_order": "antiferromagnetic"}, "notes_on_the_results": {"notes": ["The slab has a gap of 0.12 eV, at whose middle the Fermi level is taken.", "Another cut of this face gives 1.62 J/m², as the mean of its two sides.", "Another cut of this face gives 1.53 J/m².", "The remaining notes are on the crystal's structure and ground state.", "The crystal's relaxation began in space group Fm-3m with 2 atoms in the primitive cell, and didn't keep that symmetry.", "Spin–orbit coupling takes the ground state's density of states at the Fermi level from 0.45 to 0.00 per eV per atom."]}, "run_times": {"this_property": ["The learned potential PET-OMat, first guess at the structure, which DFT may not use (4 atoms): 8 s on 4 vCPUs (AMD EPYC).", "The learned potential PET-OMat, screening and relaxations of candidate slabs, 3 runs (at most 96 atoms): from 17 s (1 face) to 72 s (12 faces) on 16 vCPUs, summing to 2.0 min.", "r²SCAN relaxation in a fixed cell, 6 runs (spin-polarised, cell with vacuum): from 69 s (8 atoms, 100 k-points, 4 steps) to 27 min (32 atoms, 30 k-points, 5 steps) on 16 vCPUs (AMD EPYC), summing to 72 min.", "r²SCAN relaxation in a fixed cell (16 atoms, 60 k-points, spin-polarised, cell with vacuum, 5 steps): 19 min on 32 vCPUs (AMD EPYC).", "r²SCAN single point, 10 runs (spin-polarised): from 80 s (4 atoms, 2,352 k-points) to 32 min (16 atoms, 126 k-points, cell with vacuum) on 16 vCPUs (AMD EPYC), summing to 90 min.", "r²SCAN single point, 2 runs (spin-polarised): 2.0 min (4 atoms, 1,960 k-points) and 4.1 min (8 atoms, 196 k-points, cell with vacuum) on 4 vCPUs (AMD EPYC).", "r²SCAN relaxation in a fixed cell, with its SCF unconverged (16 atoms, 60 k-points, spin-polarised, cell with vacuum, 1 step): 13 min on 16 vCPUs (AMD EPYC).", "r²SCAN single point with band energies (32 atoms, 56 k-points, bands at 20 k-points, spin-polarised, cell with vacuum): 18 min on 16 vCPUs (AMD EPYC).", "Together these used 63 vCPU-hours.", "These runs were for 7 cuts of its faces together."]}}